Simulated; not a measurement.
{"formula": "Cu3P2Se8", "space_group": "P-3m1", "property": "effective masses", "method": {"name": "r²SCAN+rVV10 without spin–orbit coupling or phonons, as the bare bands' conductivity masses, averaged over each edge's carriers at 300 K", "program": "The DFT code and BoltzTraP2 26.3.1"}, "notes": ["A carrier's mass is the harmonic mean over directions.", "The distance to the next band is the least at one k-point, among the states within 0.1 eV of the edge.", "The masses are averaged over magnetic domains.", "The moments are held in their order, which a real crystal may have lost at 300 K. Another order, even of nearly the same energy, can halve or double a heavy mass.", "The remaining notes are on the crystal's structure and ground state.", "r²SCAN+rVV10 can choose the wrong magnetic order, or give one to a crystal that really has none."], "caution": "Some of these results are doubtful; see the notes after them.", "values": {"electron_mass_mₑ": 5.7, "electron_masses_by_direction_mₑ": {"in the ab plane": 4.3, "along c": 16}, "electron_density_of_states_mass_mₑ": 8.1, "effective_density_of_conduction_states_at_300_K_per_cm3": 5.8e+20, "distance_to_the_next_conduction_band_of_its_spin_eV": 0.03, "hole_mass_mₑ": 1.8, "hole_masses_by_direction_mₑ": {"in the ab plane": 1.6, "along c": 2.6}, "hole_density_of_states_mass_mₑ": 2.6, "effective_density_of_valence_states_at_300_K_per_cm3": 1.1e+20, "distance_to_the_next_valence_band_of_its_spin_eV": 0.02}, "structure": {"cell": {"a": 7.606, "c": 6.227}, "sites": [["Cu", "3e", 0.5, 0, 0], ["P", "2d", "1/3", "2/3", 0.3742], ["Se", "2d", "1/3", "2/3", 0.7157], ["Se", "6i", 0.1813, 0.8187, 0.2126]], "relaxed_in": "r²SCAN+rVV10", "starting_structure": "a calculated one from the Open Quantum Materials Database"}, "ground_state": {"method": "r²SCAN+rVV10", "program": "dft", "energy_above_hull_meV_per_atom": 71, "magnetic_order": "antiferromagnetic"}, "notes_on_the_results": {"notes": ["The gap of these bands, 0.18 eV, is well under HSE06's, 0.99, but HSE06 can overstate the gaps of such compounds, so either may be the nearer.", "The magnetic cell is twice as large as the crystal's primitive cell. That folds the bands, so the next band can be the same one, brought from another wavevector.", "The remaining notes are on the crystal's structure and ground state.", "The crystal's relaxation moved far from the starting structure.", "The crystal's strongest bonds, judged by their lengths, formed layers before its relaxation, and now form a three-dimensional network.", "Calculated moments can open a gap as narrow as this crystal's in one that is really a metal, as r²SCAN's do in TaSe₂, though a real gap may also be wider."], "on_the_method": {"known_error": "We have no test on magnets or on bands as narrow as its electrons', whose masses depend strongly on the functional, and whose real carriers often hop as small polarons."}}, "run_times": {"this_property": ["r²SCAN+rVV10 single point with band energies, 7 runs (26 atoms, 192 k-points, spin-polarised): from 3.3 min (bands at 2 k-points) to 17 min (bands at 320 k-points) on 16 vCPUs (Intel Xeon), summing to 61 min.", "BoltzTraP2, band interpolation and Boltzmann transport (26 atoms, 16 bands, 486 irreducible k-points): 14 s on 4 vCPUs (Intel Xeon).", "Together these used 16 vCPU-hours."]}}